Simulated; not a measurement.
{"formula": "La7Ag", "space_group": "Fm-3m", "property": "plasma frequency and Fermi velocity", "method": {"name": "r²SCAN", "program": "The DFT code and BoltzTraP2 26.3.1", "known_error": "In our tests on 28 metals, its plasma frequencies missed the measured ones by 13% in the median and were mostly too high, most of all in the magnets Fe and FeSn, at 1.7 and 2.6 times the measured."}, "notes": ["BoltzTraP2 interpolated the bands from 3276 irreducible k-points. The sums over the Fermi surface are at 300 K, without spin–orbit coupling. The plasma frequency is Drude's, unscreened. All electrons are taken to have one mean free path λ, which isn't calculated. Correlations that make electrons heavier are left out."], "values": {"plasma_frequency_eV": 3.0, "rms_fermi_velocity_1e5_m_per_s": 3.0, "resistivity_times_mean_free_path_1e-16_ohm_m2": 18.0}, "structure": {"cell": {"a": 10.241}, "sites": [["La", "4a", 0, 0, 0], ["La", "24d", 0, 0.25, 0.25], ["Ag", "4b", 0.5, 0.5, 0.5]], "relaxed_in": "r²SCAN", "starting_structure": "a calculated one from the Alexandria database"}, "ground_state": {"method": "r²SCAN", "program": "dft", "energy_above_hull_meV_per_atom": 79, "magnetic_order": "none"}, "notes_on_the_results": {"notes": ["On their own k-mesh, these sums have 1.28 states per eV and atom at the Fermi level."]}, "run_times": {"this_property": ["r²SCAN single point with band energies, 3 runs (8 atoms, 6×6×6 k-mesh): from 20 s (bands at 35 k-points) to 32 s (bands at 84 k-points) on 4 vCPUs (Intel Xeon), summing to 74 s.", "r²SCAN single point with band energies, 11 runs (8 atoms, 6×6×6 k-mesh): from 10 s (bands at 320 k-points) to 65 s (bands at 1,240 k-points) on 16 vCPUs, summing to 4.2 min.", "BoltzTraP2, band interpolation and Boltzmann transport, 6 runs (8 atoms, 10 bands): from 3 s (20 irreducible k-points) to 30 s (1,240 irreducible k-points) on 4 vCPUs (AMD EPYC), summing to 53 s.", "BoltzTraP2, band interpolation and Boltzmann transport (8 atoms, 10 bands, 3,276 irreducible k-points): 2.2 min on 32 vCPUs (AMD EPYC).", "Together these used 2.4 vCPU-hours."]}}